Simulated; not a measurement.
{"material": "amorphous SiO₂/largely crystalline HfO₂ with an oxide layer of 75% La and 25% Dy", "family": "dipole layers between amorphous silica and largely crystalline hafnia", "design": {"dopant": "La", "codopant": "Dy", "share": 25}, "added_cations_1e14_per_cm2": {"Dy": 1.81, "La": 5.44}, "method": "Learned potentials made this structure. NEP89 quenched the two films, and PET-MAD relaxed them, and then, with every mass set to 25 u, melted the middle of the stack at 5000 K, held it at 3200 K for 4.5 ps, cooled it to 1400 K in 9 ps and then to 100 K, and relaxed it. r²SCAN in our DFT code at 500 eV (PAW, Γ point, dipole correction) then relaxed it for up to 12 steps, towards 0.12 eV/Å. Atoms tagged 0 stayed where the potentials put them, and those tagged 2 moved as one body. The undoped stacks' and crystalline oxides' values were calculated beforehand in our DFT code, with the same PAW files. A threshold shift is the vacuum step of a blank, which is the same stack with a layer of HfO₂, less this stack's. The learned potential is poor for open 4f shells, so it melted Y in place of Dy, and only the DFT relaxation tells the two apart. There Dy is trivalent, with its 4f electrons held in the core, so their levels are left out of the gap.", "check_against_measurements": "This method missed its check: for six elements, differences between mean shifts were 0.32 V off, where 0.25 was allowed and predicting no change gives 0.44. That supports a large change's direction, and not its size. The other quantities are unchecked. Measured with Dy alone, in other stacks: about −0.25 V from a 1 nm cap, of which an unknown share reached the interface (Van Elshocht et al., Journal of Vacuum Science and Technology B 27, 209, 2009).", "limits": "There is no silicon channel, gate metal or fixed charge, and the layer was put at the interface by hand. The potentials have no explicit long-range electrostatics. PET-MAD's energies favour large dipoles more than r²SCAN's do, so it probably exaggerates differences between layers. The slab's free faces can set its gap. The melt's height is fixed by an assumed volume for each oxide, which the added thickness mostly repeats.", "note": "This is one small glass. Its step scatters from glass to glass by 0.6 to 1.2 V, depending on the layer, so only the mean of many is a prediction. A state's shares are as our DFT code divides it among the atoms, and another division would give other shares.", "caution": "Some of these results are doubtful; see the notes after them.", "zero_of_the_shifts": "The blank only adds HfO₂ to HfO₂, which should shift nothing, yet its vacuum step lies 0.26 ± 0.05 V from that of the stack with no layer, for an unknown cause. So the zero of these shifts is unsure by about that much, and those from the blank were mostly more negative than the measured ones.", "threshold_shift_of_all_cells_V": {"mean": -0.62, "standard_error": 0.06, "cells": 127, "mean_from_the_stack_with_no_layer": -0.359}, "r2SCAN": {"vacuum_step_hafnia_less_silica_eV": -1.971, "slab_gap_eV": 4.202, "highest_filled_state_shares": {"Si": 0.01, "O": 0.94, "Hf": 0.01, "La": 0.03, "Dy": 0.01}, "lowest_empty_state_shares": {"Si": 0.0, "O": 0.39, "Hf": 0.61, "La": 0.0, "Dy": 0.0}, "threshold_shift_V": 1.01, "largest_force_left_eV_per_angstrom": 0.099, "dopants": {"Dy": {"effective_coordination_number": 4.49, "oxygen_bond_angstrom": 2.204, "share_of_its_oxygens_on_Si": 0.6, "share_of_its_oxygens_on_Hf": 0.3}, "La": {"effective_coordination_number": 5.59, "oxygen_bond_angstrom": 2.453, "share_of_its_oxygens_on_Si": 0.56, "share_of_its_oxygens_on_Hf": 0.44}}, "Si_O_Si_bridges": 40, "oxygens_on_one_Si": 16, "O_O_bonds": 0}, "structure_from_the_learned_potentials": {"cell_angstrom": [10.5, 10.5, 29.0], "elements": "Si O Si O O Si Si O Si O O O O Si O Si O O O O Si O Si O O Si Si Si O O O O Si O O Si O O O Si O O O Si O Si O O O O O O O Si Si O O O O O O O Si Si Si O Si O O Si O O Hf Hf Hf Hf Hf O O O Hf Hf O Hf Hf O O O O O O Hf O O O O O O Hf Hf O Hf O O O O O O Hf O O O Hf O Hf O Hf Hf O O O O O Hf O Hf O O O O O Hf Hf O Hf Hf O O O O O O O O La O La O La O O O Dy O La O O La O O O La O Dy", "tags": "11110010100100000000010111100001010100101010001010110011000111111111001122212222211122112112121211111212111212122212112122121212122112212111212211111111111111111111", "positions_angstrom": [[7.29, 4.812, 8.903], [5.469, 10.297, 13.204], [2.784, 1.598, 10.494], [8.93, 6.29, 11.594], [0.617, 8.298, 5.521], [5.634, 7.336, 8.202], [7.704, 4.888, 14.188], [6.863, 6.361, 8.651], [2.663, 7.679, 15.291], [8.092, 10.269, 7.597], [0.619, 5.64, 5.657], [4.904, 7.808, 9.577], [3.835, 1.949, 5.031], [0.667, 4.243, 6.487], [4.625, 6.351, 7.376], [8.202, 0.136, 6.003], [4.425, 3.103, 7.272], [7.179, 9.641, 5.191], [0.771, 4.534, 8.085], [8.822, 2.155, 8.232], [4.677, 1.736, 8.111], [6.396, 4.175, 10.144], [8.435, 2.931, 6.865], [2.477, 8.767, 9.317], [7.322, 4.234, 12.739], [6.029, 3.86, 11.742], [4.834, 1.206, 12.732], [1.352, 7.004, 6.117], [7.817, 1.752, 5.88], [5.42, 7.312, 5.029], [9.778, 3.491, 6.165], [0.051, 9.362, 10.256], [3.579, 0.453, 5.674], [1.162, 3.13, 13.569], [2.006, 3.444, 6.054], [3.336, 7.63, 10.078], [9.753, 10.49, 5.522], [1.272, 7.04, 7.75], [3.286, 7.917, 11.666], [5.799, 8.831, 5.596], [4.327, 1.9, 14.105], [2.869, 7.014, 5.568], [3.458, 0.824, 11.804], [7.788, 0.97, 8.646], [6.238, 1.427, 8.435], [0.658, 9.84, 6.019], [8.795, 4.78, 9.46], [2.009, 0.063, 5.464], [0.473, 5.967, 10.187], [0.725, 9.852, 7.628], [7.904, 0.545, 10.154], [1.053, 7.688, 15.475], [3.978, 0.544, 7.252], [3.627, 3.347, 5.876], [8.797, 7.375, 12.778], [1.764, 0.68, 9.683], [5.976, 8.555, 7.189], [4.214, 4.76, 5.278], [7.401, 4.099, 7.388], [5.787, 2.228, 11.888], [10.499, 1.208, 12.147], [3.975, 2.029, 9.532], [9.685, 5.177, 10.731], [1.38, 5.867, 8.874], [0.611, 2.72, 12.096], [4.764, 4.652, 12.336], [1.186, 9.736, 9.184], [8.498, 6.372, 14.058], [4.566, 9.791, 5.113], [4.319, 6.324, 5.773], [1.935, 2.829, 11.111], [2.849, 6.145, 9.542], [6.886, 4.397, 22.439], [9.473, 2.644, 23.537], [4.222, 9.646, 23.53], [2.532, 4.391, 17.834], [9.475, 9.644, 23.535], [8.326, 0.897, 23.963], [5.476, 6.145, 21.954], [2.755, 6.146, 22.15], [1.639, 4.397, 22.441], [5.385, 6.241, 19.838], [3.652, 5.872, 18.892], [0.209, 2.736, 19.849], [9.472, 6.143, 23.537], [5.517, 4.4, 23.914], [6.709, 7.879, 20.187], [1.466, 4.396, 20.291], [0.266, 7.899, 23.903], [3.468, 6.498, 14.492], [9.452, 1.149, 19.74], [1.639, 7.897, 22.434], [6.135, 6.603, 17.898], [8.325, 4.397, 23.965], [3.709, 2.981, 18.8], [0.266, 4.392, 23.911], [9.105, 6.593, 18.61], [1.284, 4.372, 16.144], [2.707, 7.798, 18.746], [2.781, 1.006, 18.507], [6.721, 0.8, 20.314], [6.888, 7.892, 22.435], [10.043, 8.399, 12.968], [2.752, 2.649, 22.154], [1.228, 9.739, 18.166], [4.227, 0.881, 19.987], [1.15, 7.936, 20.209], [0.228, 2.639, 21.955], [5.462, 2.555, 19.734], [8.007, 6.143, 22.143], [9.481, 4.21, 19.571], [5.473, 2.655, 21.954], [6.889, 0.897, 22.436], [2.752, 9.648, 22.142], [0.129, 9.859, 19.86], [5.515, 0.898, 23.902], [5.114, 6.327, 16.156], [5.266, 9.655, 19.804], [8.326, 7.89, 23.963], [6.566, 2.211, 18.132], [8.001, 2.648, 22.149], [3.076, 7.9, 23.96], [1.461, 0.9, 20.294], [4.223, 2.648, 23.54], [4.119, 7.932, 20.186], [1.636, 0.896, 22.436], [6.506, 9.738, 18.078], [3.076, 0.895, 23.961], [3.949, 4.642, 16.439], [0.224, 9.648, 21.95], [5.516, 7.897, 23.906], [7.734, 7.944, 18.135], [7.891, 0.783, 18.456], [3.075, 4.4, 23.971], [4.224, 6.147, 23.539], [0.031, 5.893, 19.828], [5.475, 9.642, 21.947], [3.335, 7.513, 16.778], [7.577, 8.365, 12.377], [6.206, 4.429, 20.233], [0.231, 6.142, 21.956], [0.587, 0.233, 14.811], [0.266, 0.892, 23.909], [7.998, 9.644, 22.153], [3.326, 4.054, 14.146], [9.011, 9.361, 18.834], [5.26, 7.935, 12.985], [9.072, 0.888, 16.83], [1.507, 9.75, 12.956], [10.071, 3.855, 11.578], [5.619, 8.068, 15.286], [1.235, 6.135, 18.198], [9.007, 10.078, 11.544], [3.248, 1.146, 16.633], [4.818, 10.39, 15.772], [6.319, 5.256, 14.967], [1.229, 2.547, 18.108], [10.02, 6.002, 16.267], [3.119, 9.072, 14.567], [3.769, 9.576, 18.354], [8.789, 4.1, 15.108], [0.053, 2.408, 15.585], [8.7, 8.046, 16.406], [10.292, 9.56, 16.4]]}, "structure_after_r2SCAN": {"cell_angstrom": [10.5, 10.5, 29.0], "elements": "Si O Si O O Si Si O Si O O O O Si O Si O O O O Si O Si O O Si Si Si O O O O Si O O Si O O O Si O O O Si O Si O O O O O O O Si Si O O O O O O O Si Si Si O Si O O Si O O Hf Hf Hf Hf Hf O O O Hf Hf O Hf Hf O O O O O O Hf O O O O O O Hf Hf O Hf O O O O O O Hf O O O Hf O Hf O Hf Hf O O O O O Hf O Hf O O O O O Hf Hf O Hf Hf O O O O O O O O La O La O La O O O Dy O La O O La O O O La O Dy", "tags": "11110010100100000000010111100001010100101010001010110011000111111111001122212222211122112112121211111212111212122212112122121212122112212111212211111111111111111111", "positions_angstrom": [[7.316, 4.818, 8.871], [5.47, 10.221, 13.015], [2.763, 1.619, 10.438], [8.839, 6.292, 11.442], [0.617, 8.298, 5.521], [5.634, 7.336, 8.202], [7.816, 4.742, 14.066], [6.863, 6.361, 8.651], [2.767, 7.588, 15.097], [8.092, 10.269, 7.597], [0.619, 5.64, 5.657], [4.915, 7.809, 9.586], [3.835, 1.949, 5.031], [0.667, 4.243, 6.487], [4.625, 6.351, 7.376], [8.202, 0.136, 6.003], [4.425, 3.103, 7.272], [7.179, 9.641, 5.191], [0.771, 4.534, 8.085], [8.822, 2.155, 8.232], [4.677, 1.736, 8.111], [6.453, 4.138, 10.087], [8.435, 2.931, 6.865], [2.518, 8.79, 9.232], [7.413, 4.064, 12.644], [6.094, 3.787, 11.659], [4.858, 1.153, 12.597], [1.352, 7.004, 6.117], [7.817, 1.752, 5.88], [5.42, 7.312, 5.029], [9.778, 3.491, 6.165], [0.132, 9.34, 10.293], [3.579, 0.453, 5.674], [1.196, 3.099, 13.456], [2.006, 3.444, 6.054], [3.328, 7.637, 10.01], [9.753, 10.49, 5.522], [1.272, 7.04, 7.75], [3.231, 7.939, 11.592], [5.799, 8.831, 5.596], [4.437, 1.854, 13.99], [2.869, 7.014, 5.568], [3.427, 0.832, 11.741], [7.788, 0.97, 8.646], [6.238, 1.427, 8.435], [0.658, 9.84, 6.019], [8.845, 4.79, 9.356], [2.009, 0.063, 5.464], [0.494, 5.993, 10.186], [0.725, 9.852, 7.628], [7.919, 0.492, 10.137], [1.16, 7.562, 15.277], [3.978, 0.544, 7.252], [3.627, 3.347, 5.876], [8.828, 7.308, 12.694], [1.752, 0.694, 9.633], [5.976, 8.555, 7.189], [4.214, 4.76, 5.278], [7.401, 4.099, 7.388], [5.797, 2.164, 11.738], [10.469, 1.23, 12.043], [3.976, 2.049, 9.518], [9.682, 5.188, 10.652], [1.384, 5.863, 8.862], [0.595, 2.728, 11.995], [4.871, 4.634, 12.258], [1.204, 9.738, 9.162], [8.615, 6.221, 13.92], [4.566, 9.791, 5.113], [4.319, 6.324, 5.773], [1.914, 2.864, 11.009], [2.862, 6.141, 9.513], [7.001, 4.324, 22.199], [9.588, 2.571, 23.298], [4.338, 9.574, 23.29], [2.65, 4.319, 17.639], [9.59, 9.571, 23.295], [8.442, 0.825, 23.723], [5.592, 6.072, 21.714], [2.87, 6.073, 21.91], [1.754, 4.324, 22.201], [5.509, 6.17, 19.604], [3.77, 5.801, 18.692], [0.319, 2.66, 19.61], [9.588, 6.07, 23.297], [5.632, 4.327, 23.674], [6.828, 7.816, 19.966], [1.586, 4.311, 20.063], [0.382, 7.826, 23.664], [3.577, 6.416, 14.294], [9.576, 1.071, 19.497], [1.755, 7.824, 22.194], [6.266, 6.516, 17.689], [8.44, 4.324, 23.725], [3.85, 2.898, 18.562], [0.381, 4.32, 23.671], [9.217, 6.548, 18.44], [1.403, 4.281, 15.98], [2.828, 7.74, 18.527], [2.904, 0.938, 18.299], [6.856, 0.728, 20.078], [7.004, 7.819, 22.195], [10.104, 8.28, 12.874], [2.867, 2.576, 21.914], [1.349, 9.623, 17.946], [4.37, 0.814, 19.763], [1.28, 7.859, 19.996], [0.343, 2.566, 21.715], [5.603, 2.484, 19.482], [8.122, 6.07, 21.904], [9.638, 4.138, 19.223], [5.589, 2.582, 21.714], [7.005, 0.824, 22.196], [2.867, 9.575, 21.902], [0.246, 9.778, 19.622], [5.631, 0.826, 23.662], [5.241, 6.238, 15.965], [5.395, 9.584, 19.565], [8.441, 7.817, 23.723], [6.701, 2.13, 17.886], [8.117, 2.576, 21.909], [3.191, 7.828, 23.721], [1.584, 0.814, 20.064], [4.338, 2.576, 23.3], [4.248, 7.869, 19.956], [1.752, 0.824, 22.196], [6.628, 9.658, 17.834], [3.191, 0.822, 23.721], [4.051, 4.573, 16.251], [0.34, 9.575, 21.71], [5.632, 7.824, 23.666], [7.85, 7.864, 17.9], [8.015, 0.69, 18.219], [3.191, 4.327, 23.731], [4.34, 6.074, 23.3], [0.162, 5.826, 19.591], [5.59, 9.57, 21.707], [3.444, 7.436, 16.58], [7.62, 8.342, 12.385], [6.336, 4.355, 20.005], [0.347, 6.069, 21.717], [0.653, 0.104, 14.599], [0.381, 0.819, 23.669], [8.114, 9.571, 21.913], [3.376, 3.985, 13.997], [9.125, 9.278, 18.615], [5.299, 7.839, 12.801], [9.196, 0.744, 16.605], [1.572, 9.613, 12.731], [10.062, 3.887, 11.528], [5.702, 7.975, 15.094], [1.357, 6.079, 17.982], [9.028, 10.071, 11.545], [3.273, 1.05, 16.41], [4.896, 10.325, 15.562], [6.452, 5.137, 14.853], [1.352, 2.444, 17.9], [10.13, 5.865, 16.079], [3.199, 8.985, 14.374], [3.899, 9.516, 18.128], [8.905, 3.958, 14.983], [0.188, 2.248, 15.435], [8.807, 7.923, 16.186], [10.417, 9.409, 16.18]]}, "notes_on_the_results": {"known_limit": "Where our DFT code holds a lanthanide's 4f shell in the core, it uses pslibrary's PAW files with an added f projector. That projector was set by agreement with VASP, so a repeat in VASP isn't wholly independent. "}, "run_times": ["melt and quench of 2 cells with the learned potential PET-MAD, 64 runs (164 atoms): 2,838 to 6,521 s each on 4 vCPUs (AMD EPYC, Intel Xeon).", "r²SCAN relaxation in our DFT code, 127 runs (164 atoms): 148 to 838 s each on 16 vCPUs (AMD EPYC, Intel Xeon).", "HSE06 single point in our DFT code, 4 runs (164 atoms): 502 to 893 s each on 16 vCPUs (AMD EPYC, Intel Xeon)."]}